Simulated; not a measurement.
{"formula": "CmBr2F", "space_group": "R3m", "property": "electric field gradients and quadrupole couplings", "method": {"name": "r²SCAN+rVV10", "program": "dft", "known_error": "In our tests on 74 crystals, none a known magnet or with a U, 83 quadrupole couplings lay typically 10% from the measured ones, but small ones can be far off, and in four salts with nearly degenerate d orbitals Fe's Mössbauer splittings were mostly 1.6 to 3 times too large."}, "notes": ["The gradients are for atoms at rest. Vzz is the tensor's principal value of largest size. A coupling is the size of eQVzz/h, for the isotope's tabulated quadrupole moment Q (Stone, IAEA, INDC(NDS)-0833, 2021). A site's number counts its element's sites in the structure's order.", "Spin–orbit coupling is left out, which can move the gradients at and beside Cm. In our tests it moved some heavy elements' by next to nothing, and Bi's in Bi₂Se₃ by over half.", "The gradients are those of the magnetic state, whose order, uneven filling of the orbitals or slight distortion can give a site a gradient or an asymmetry that the structure's symmetry forbids. Where it makes a site's atoms differ, the largest is given. An NQR line leaves out the hyperfine field of that order, which would split it.", "The remaining notes are on the crystal's structure and ground state.", "Nearly all the compounds of Cm from which the hull is built are copies of like elements' compounds, so a missing competing phase is likelier than usual.", "The gap of a halide in r²SCAN+rVV10 is typically 25 to 35% too narrow, by our tests.", "With spin–orbit coupling a gap in r²SCAN+rVV10 is usually too narrow, so it needn't be nearer the real one than the gap without.", "r²SCAN+rVV10 can choose the wrong magnetic order, or give one to a crystal that really has none."], "caution": "The crystal's structure or ground state is in some doubt; see the notes after the results.", "values": {"sites": {"Cm": {"Vzz_1e21_V_per_m2": null}, "Br1": {"Vzz_1e21_V_per_m2": 0.9, "asymmetry": 0.0, "Vzz_axis": "along c", "isotope": "79Br", "quadrupole_coupling_size_MHz": 6.69, "highest_NQR_line_MHz": 3.35}, "Br2": {"Vzz_1e21_V_per_m2": 0.93, "asymmetry": 0.0, "Vzz_axis": "along c", "isotope": "79Br", "quadrupole_coupling_size_MHz": 6.95, "highest_NQR_line_MHz": 3.48}, "F": {"Vzz_1e21_V_per_m2": -6.07, "asymmetry": 0.0}}}, "structure": {"cell": {"a": 4.087, "c": 20.923}, "sites": [["Cm", "3a", 0, 0, 0], ["Br", "3a", 0, 0, 0.2409], ["Br", "3a", 0, 0, 0.4258], ["F", "3a", 0, 0, 0.6666]], "relaxed_in": "r²SCAN+rVV10", "starting_structure": "a guess, made by putting other elements into another crystal's structure, with its cell estimated from like compounds, by learned potentials and a fit to DFT's volumes"}, "ground_state": {"method": "r²SCAN+rVV10", "program": "dft", "energy_above_hull_meV_per_atom": 0, "magnetic_order": "ferromagnetic", "kind_of_order_is_decided_in_this_method": false}, "notes_on_the_results": {"notes": ["In 10²¹ V/m², Vzz comes out as +36.8 (asymmetry 0.00) at Cm. That isn't given as a value, since the f shell may be partly filled, and this calculation can't be relied on for which of its orbitals are filled.", "By Löwdin's projections, Br1's p orbital along the axis of Vzz holds 1.78 electrons, and the two across it 1.78 each on average; Br2's p orbital along the axis of Vzz holds 1.78 electrons, and the two across it 1.78 each on average. These counts move charge from anions to cations, so they compare only between sites with like neighbours, and to about 0.03 electron. In our tests an imbalance of under 0.2 electron followed the gradient poorly.", "The remaining notes are on the crystal's structure and ground state.", "The crystal's relaxation began in space group Cm with 4 atoms in the primitive cell, and ended within 0.03 Å of the higher symmetry of space group R3m.", "The magnetic order is undecided, since the lowest states are too close to rank with confidence.", "The gap depends on the order: in r²SCAN+rVV10 and on the same k-points, another state, with opposed spins and no net moment, has a gap that is 0.14 eV wider."]}, "run_times": {"this_property": ["r²SCAN+rVV10 single point with electric field gradients (4 atoms, 512 k-points, spin-polarised): 25 s on 16 vCPUs (Intel Xeon).", "r²SCAN+rVV10 single point (4 atoms, 512 k-points, spin-polarised): 34 s on 16 vCPUs (Intel Xeon).", "Together these used 16 vCPU-minutes."]}}